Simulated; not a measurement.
{"formula": "Fe3O4", "space_group": "Fd-3m", "property": "the elastic constants, and the bulk, shear and Young's moduli", "method": {"name": "small strains, starting from the crystal as relaxed in PBEsol", "program": "our DFT code", "run_in": "PBEsol", "as_run": ["Our DFT code strained the relaxed crystal, in PBEsol."], "in_general": "The cell is strained slightly along each independent direction, its atoms are relaxed, and the elastic constants are read from the stresses, in the ground state's own method and magnetic order. The moduli are Hill's means for a dense polycrystal at 0 K. They say how a perfect crystal gives at first, and nothing of when it yields or breaks. Our DFT code, VASP or ABINIT gives the forces and stresses, and our own scripts fit the constants to them. Outside our DFT code they also relax the atoms, and they correct VASP's stress for its cutoff.", "caveats": ["The ground state's runs didn't search the filling of the open d or f shell, so a state of lower energy, perhaps with a gap, may have been missed."]}, "notes": ["Our DFT code strained the relaxed crystal, in PBEsol."], "structure": {"origin_choice": 2, "cell": {"a": 8.258}, "sites": [["Fe", "8a", 0.125, 0.125, 0.125], ["Fe", "16d", 0.5, 0.5, 0.5], ["O", "32e", 0.2545, 0.2545, 0.2545]], "relaxed_in": "PBEsol", "starting_structure": "a measured one from the Crystallography Open Database"}, "values": {"bulk_modulus_in_GPa": 184, "shear_modulus_in_GPa": 56, "Young's_modulus_in_GPa": 152}, "notes_on_the_results": {"notes": ["Elastic constants in GPa (atoms relaxed under strains of about 2%): C₁₁ = 249, C₁₂ = 151, C₄₄ = 61.4.", "A polycrystal, by Hill's mean: bulk modulus 184 GPa, shear modulus 56.0 GPa, Young's modulus 152 GPa, Poisson's ratio 0.36."]}, "run_times": {"this_calculation": ["Our DFT code, PBEsol relaxation in a fixed cell for the elastic constants, 3 runs (14 atoms, 12×12×12 k-mesh, spin-polarised): from 14 s (1 step) to 3.6 min (4 steps) on 16 vCPUs (Intel Xeon), summing to 6.5 min."]}}